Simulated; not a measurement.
{"formula": "InS", "space_group": "P-6m2", "property": "relaxed structure and formation energy", "method": {"name": "r²SCAN+rVV10", "program": "dft", "known_error": "On layered crystals in our tests, it missed measured formation enthalpies by 0.08 eV per atom and volumes by 1.9% on average. Its competing phases and elements may have used any of our builds. Put on one zero, their energies agreed within 0.13 meV per atom in nine of ten, but about one magnetic run in fifty ended in another state."}, "notes": ["A learned potential took the relaxation's first steps, and DFT finished it. No distortion of lower symmetry was looked for, except any that an order of spins or orbitals brings, so the crystal may be unstable against one.", "The hull is built from a list of measured and predicted phases of these elements, in the same method. Most of those were relaxed by a learned potential and then loosely by DFT, which in a few left the potential's cell as it was.", "A label such as In1 counts that element's sites, in the structure's order.", "The formation energy is relative to fcc In and orthorhombic S₈.", "The gap in r²SCAN+rVV10 is typically 20 to 30% too narrow, by our tests."], "structure": {"cell": {"a": 3.869, "c": 16.24}, "sites": [["In", "2g", 0, 0, 0.0859], ["In", "2h", "1/3", "2/3", 0.4141], ["S", "2g", 0, 0, 0.3421], ["S", "2i", "2/3", "1/3", 0.1579]], "relaxed_in": "r²SCAN+rVV10", "before_relaxation": {"source": "a guess, made by putting other elements into another crystal's structure, and relaxing or resizing it with learned potentials", "space_group": "P-6m2", "cell": {"a": 3.882, "c": 16.589}, "sites": [["In", "2g", 0, 0, 0.0844], ["In", "2h", "1/3", "2/3", 0.4156], ["S", "2g", 0, 0, 0.3449], ["S", "2i", "2/3", "1/3", 0.1551]]}}, "values": {"formation_energy_eV_per_atom": -0.693, "energy_above_hull_meV_per_atom": 14, "cohesive_energy_eV_per_atom": 3.55, "band_gap_eV": 1.21, "gap_is_direct": true, "least_direct_gap_eV": 1.21, "density_g_per_cm3": 4.63, "volume_Å3_per_atom": 26.32, "magnetic_order": "none", "dimensions_of_bonding": 2, "is_polar": false, "nearest_neighbours_Å": {"In–S": 2.52}, "neighbours": {"In1": "3 S at 2.52 Å and 1 In at 2.79 Å [InS₃, with angles of 100°]", "In2": "3 S at 2.52 Å and 1 In at 2.79 Å [InS₃, with angles of 100°]", "S1": "3 In at 2.52 Å", "S2": "3 In at 2.52 Å"}, "lowest_mixture_of_other_formulas": [{"formula": "In6S7", "space_group": "P2_1/m", "share_of_atoms": 0.65, "formation_energy_eV_per_atom": -0.719, "structure_is_from": "the Materials Project"}, {"formula": "In4S3", "space_group": "Pnnm", "share_of_atoms": 0.35, "formation_energy_eV_per_atom": -0.584, "structure_is_by_analogy": true}], "energy_above_that_mixture_meV_per_atom": -21}, "measured": ["Measured on InS (orthorhombic, Pnnm): band gap 1.9 eV.", "Measured on InS (orthorhombic, Pnnm): band gap 2.11 eV (single crystal, 10 K, optical absorption).", "Measured on InS (Pnnm): band gap 1.9 eV (single crystal, 300 K, optical measurements).", "Measured on InS (Pnnm): density 5.18 g/cm³.", "Measured on InS (Pnnm): formation enthalpy -138.1 kJ/mol (298.15 K).", "Measured on InS (Pnnm): formation enthalpy -0.694 eV/atom (298 K).", "Measured on InS (Pnnm): formation enthalpy -138 kJ/mol.", "Measured on InS (Pnnm): smallest direct gap 2.44 eV (single crystal, 300 K, optical measurements).", "Measured on InS (β, orthorhombic): smallest direct gap 2.58 eV.", "Measured on InS (Pnnm): smallest direct gap 2.45 eV (single crystal, 290 K, electroreflectance).", "Measured on InS (Pnnm): volume 23.29 Å³/atom (diffraction)."], "notes_on_the_results": {"notes": ["Through its 3 S, each In shares corners with 6 In (In–S–In 100°).", "The strongest bonds, judged by their lengths, form layers, and the shortest contact between those is S–S at 3.73 Å.", "The crystal lies 14 meV per atom above another structure of this formula, a measured one (COD 1540925) in space group Pnnm. That structure has a formation energy of −0.706 eV per atom and 23.7 Å³ per atom, and is listed with 8 atoms in its primitive cell. On its own mesh of k-points, that structure's gap is 1.6 eV in r²SCAN+rVV10.", "The relaxed crystal is itself among the listed phases, one built by analogy with a form of InSe.", "No moments survive from a start with parallel spins.", "The band gap is direct, at Γ."]}, "run_times": {"relaxation_and_ground_state": ["The learned potential PET-MAD, first guess at the structure, which DFT may not use (8 atoms): 8 s on 4 vCPUs (AMD EPYC).", "r²SCAN+rVV10 single point (8 atoms, 72 k-points, spin-polarised): 9 s on 4 vCPUs (AMD EPYC).", "r²SCAN+rVV10 relaxation (8 atoms, 72 k-points, 7 steps): 22 s on 4 vCPUs (AMD EPYC).", "r²SCAN+rVV10 relaxation (8 atoms, 300 k-points, 5 steps): 9 s on 16 vCPUs (AMD EPYC).", "r²SCAN+rVV10 single point with band energies, 2 runs (8 atoms, 72 k-points): 12 s (bands at 3 k-points) and 21 s (bands at 56 k-points) on 4 vCPUs (AMD EPYC).", "Together these used 7.2 vCPU-minutes."]}}